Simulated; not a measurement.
{"formula": "In2GeS4", "space_group": "C2/m", "property": "surface energy and band edges", "of": {"face": "(1 1 0)", "termination": "S, with In at 0.32 Å beneath it as cut"}, "method": {"name": "r²SCAN on a slab", "program": "dft"}, "notes": ["The cut breaks 9.4 In–S (2.57 to 2.80 Å) and 4.7 Ge–S (2.72 Å) bonds per nm², for the two new faces together.", "The slab is bare and stoichiometric. A learned potential (PET-OMat) chose its cut and starting positions, from which r²SCAN relaxed it."], "caution": "Some of these results are doubtful; see the notes after them.", "values": {"surface_energy_J_per_m2": null, "ionisation_energy_eV": null, "electron_affinity_eV": null}, "structure": {"cell": {"a": 13.735, "b": 3.85, "c": 6.51, "beta": 114.57}, "sites": [["In", "4i", 0.2741, 0, 0.2865], ["Ge", "2a", 0, 0, 0], ["S", "4i", 0.1263, 0, 0.4474], ["S", "4i", 0.3612, 0, 0.007]], "relaxed_in": "r²SCAN", "starting_structure": "a calculated one from the Alexandria database", "slab": {"atoms": 28, "thickness_A": 14.7, "surface_cell": {"a": 6.51, "b": 7.13, "gamma": 113.6}}}, "ground_state": {"method": "r²SCAN", "program": "dft", "energy_above_hull_meV_per_atom": 80, "magnetic_order": "none"}, "notes_on_the_results": {"notes": ["More than 3.5 Å below the face, neighbouring atoms move 0.6 Å against each other as the slab relaxes, so it may no longer be a piece of this crystal. So its figures are unreliable, and none is given as a value.", "The remaining notes are on the crystal's structure and ground state.", "Another structure of this formula, one built by analogy with a form of PbIn₂S₄, in space group Pnma, lies 38 meV per atom below the crystal.", "At its size, the gap in r²SCAN is typically 20 to 40% too narrow, by our tests, and can be under half the real one."], "on_the_method": {"known_error": "None applies, since it gives no value."}}, "run_times": {"this_property": ["The learned potential PET-OMat, first guess at the structure, which DFT may not use (7 atoms): 12 s on 4 vCPUs (AMD EPYC).", "The learned potential PET-OMat, screening and relaxations of candidate slabs, 3 runs (at most 128 atoms): from 42 s (1 face) to 3.4 min (15 faces) on 16 vCPUs, summing to 5.1 min.", "r²SCAN relaxation in a fixed cell, 7 runs (cell with vacuum): from 15 s (28 atoms, 12 k-points, 5 steps) to 75 s (84 atoms, 8 k-points, 8 steps) on 16 vCPUs, summing to 4.3 min.", "r²SCAN single point, 7 runs: from 8 s (7 atoms, 200 k-points) to 86 s (28 atoms, 20 k-points, cell with vacuum) on 4 vCPUs, summing to 4.1 min.", "r²SCAN single point, 7 runs: from 12 s (28 atoms, 24 k-points, cell with vacuum) to 46 s (84 atoms, 15 k-points, cell with vacuum) on 16 vCPUs, summing to 3.4 min.", "r²SCAN single point with band energies (42 atoms, 20 k-points, bands at 20 k-points, cell with vacuum): 4 s on one H100 GPU.", "r²SCAN single point with band energies, 2 runs (7 atoms, bands at 1 k-point): 6 s (108 k-points) and 7 s (135 k-points) on 4 vCPUs.", "r²SCAN single point with band energies, 2 runs (cell with vacuum): 84 s (42 atoms, 24 k-points, bands at 24 k-points) and 2.8 min (84 atoms, 15 k-points, bands at 17 k-points) on 16 vCPUs (Intel Xeon).", "HSE06 single point with band energies (7 atoms, 108 k-points, bands at 8 k-points): 13 s on 16 vCPUs (AMD EPYC).", "HSE06 single point, 3 runs (cell with vacuum): from 36 s (28 atoms, 9 k-points) to 2.8 min (56 atoms, 6 k-points) on 16 vCPUs, summing to 5.8 min.", "Together these used 6.4 vCPU-hours and 4 s of an H100.", "These runs were for 4 cuts of its faces together."]}}